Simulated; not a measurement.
{"material": "amorphous SiO₂/largely crystalline HfO₂ with an oxide layer of 75% Yb and 25% Ti", "family": "dipole layers between amorphous silica and largely crystalline hafnia", "design": {"dopant": "Ti", "codopant": "Yb", "share": 75}, "added_cations_1e14_per_cm2": {"Ti": 1.81, "Yb": 5.44}, "method": "Learned potentials made this structure. NEP89 quenched the two films, and PET-MAD relaxed them, and then, with every mass set to 25 u, melted the middle of the stack at 5000 K, held it at 3200 K for 4.5 ps, cooled it to 1400 K in 9 ps and then to 100 K, and relaxed it. r²SCAN in VASP at 420 eV (PAW, Γ point, dipole correction) then relaxed it for up to 12 steps, towards 0.12 eV/Å. Atoms tagged 0 stayed where the potentials put them, and those tagged 2 moved as one body. A threshold shift is the vacuum step of a blank, which is the same stack with a layer of HfO₂, less this stack's. The learned potential is poor for open 4f shells, so it melted Lu in place of Yb, and only the DFT relaxation tells the two apart. There Yb is trivalent, with its 4f electrons held in the core, so their levels are left out of the gap. Our DFT code has no PAW file of Eu, Gd or Yb with 4f in the core, so VASP calculated these cells. The undoped ones are our DFT code's.", "check_against_measurements": "This method missed its check: for six elements, differences between mean shifts were 0.32 V off, where 0.25 was allowed and predicting no change gives 0.44. That supports a large change's direction, and not its size. The other quantities are unchecked. Measured with Ti alone, in other stacks: about +0.25 V for 1 nm of its oxide (Maeng et al., Applied Physics Letters 96, 082905, 2010). No measured shift was compared for Yb.", "limits": "There is no silicon channel, gate metal or fixed charge, and the layer was put at the interface by hand. The potentials have no explicit long-range electrostatics. PET-MAD's energies favour large dipoles more than r²SCAN's do, so it probably exaggerates differences between layers. The slab's free faces can set its gap. The melt's height is fixed by an assumed volume for each oxide, which the added thickness mostly repeats.", "note": "This is one small glass. Its step scatters from glass to glass by 0.6 to 1.2 V, depending on the layer, so only the mean of many is a prediction. A state's shares are of its weight inside VASP's PAW spheres, and another division would give other shares.", "zero_of_the_shifts": "The blank only adds HfO₂ to HfO₂, which should shift nothing, yet its vacuum step lies 0.26 ± 0.05 V from that of the stack with no layer, for an unknown cause. So the zero of these shifts is unsure by about that much, and those from the blank were mostly more negative than the measured ones. This layer's mean shift is negative from the blank and positive from the stack with no layer, so the calculation doesn't show which way it moves a threshold.", "threshold_shift_of_all_cells_V": {"mean": -0.137, "standard_error": 0.068, "cells": 126, "mean_from_the_stack_with_no_layer": 0.123}, "r2SCAN": {"vacuum_step_hafnia_less_silica_eV": -1.532, "slab_gap_eV": 3.477, "highest_filled_state_shares": {"Si": 0.01, "O": 0.93, "Hf": 0.01, "Yb": 0.05, "Ti": 0.0}, "lowest_empty_state_shares": {"Si": 0.01, "O": 0.1, "Hf": 0.04, "Yb": 0.02, "Ti": 0.83}, "threshold_shift_V": 0.68, "largest_force_left_eV_per_angstrom": 0.405, "dopants": {"Ti": {"effective_coordination_number": 4.29, "oxygen_bond_angstrom": 1.875, "share_of_its_oxygens_on_Si": 0.38, "share_of_its_oxygens_on_Hf": 0.5}, "Yb": {"effective_coordination_number": 5.1, "oxygen_bond_angstrom": 2.197, "share_of_its_oxygens_on_Si": 0.5, "share_of_its_oxygens_on_Hf": 0.58}}, "Si_O_Si_bridges": 41, "oxygens_on_one_Si": 14, "O_O_bonds": 0}, "structure_from_the_learned_potentials": {"cell_angstrom": [10.5, 10.5, 29.0], "elements": "Si O Si O O O O O O Si O O O O Si Si O Si O Si O O O O Si O Si Si O O Si O O Si Si Si O O O Si O Si O O O Si Si Si Si O O O O O O O O O O O Si Si O O Si O O Si O O O O O O O Hf Hf O O Hf O O O Hf O O Hf O Hf O O Hf O Hf O O Hf Hf O O Hf O O Hf O O O O Hf Hf Hf O O O O O Hf O Hf O O O O O O O O Hf Hf O O O Hf Hf Hf O O O O O O Hf Hf O O O O Yb Ti Yb Ti O O O Yb O O O Yb O O O Yb Yb O", "tags": "000101000011010100011110011110011111011001010010000110010001110111100011112121111121212121212111112212112121222211122122222112111221221212221222111111111111111111111", "positions_angstrom": [[9.522, 5.212, 6.407], [1.116, 10.161, 7.618], [8.882, 2.516, 6.4], [2.548, 9.639, 11.798], [2.77, 6.05, 5.575], [6.604, 5.035, 11.99], [8.828, 3.955, 5.623], [6.67, 3.954, 8.973], [2.35, 8.626, 5.693], [1.227, 9.735, 6.028], [10.193, 7.641, 13.254], [8.445, 3.137, 12.551], [7.623, 1.512, 6.133], [4.103, 8.302, 10.021], [9.323, 7.994, 6.347], [3.482, 4.494, 9.108], [2.025, 3.406, 5.312], [4.542, 7.228, 8.858], [2.175, 1.933, 7.363], [3.494, 10.122, 13.03], [8.746, 1.33, 10.542], [0.776, 1.688, 9.525], [1.423, 3.827, 12.434], [5.944, 7.46, 8.039], [6.15, 8.318, 6.659], [4.94, 10.437, 12.268], [8.875, 9.165, 15.175], [10.377, 8.167, 9.391], [2.872, 0.129, 9.358], [8.635, 5.38, 7.775], [1.447, 2.0, 5.906], [6.953, 10.048, 10.55], [6.029, 2.022, 10.907], [5.266, 5.043, 12.978], [8.138, 4.51, 11.839], [2.294, 4.959, 11.717], [1.71, 0.561, 5.185], [4.244, 3.125, 9.444], [5.369, 6.298, 14.024], [3.375, 7.465, 6.143], [9.518, 6.581, 5.565], [6.292, 0.578, 11.626], [7.717, 8.217, 6.239], [4.494, 5.728, 9.411], [3.365, 7.484, 7.768], [2.111, 4.739, 6.288], [10.397, 6.74, 11.988], [8.258, 4.146, 8.75], [6.875, 0.624, 7.3], [3.033, 4.495, 7.584], [9.944, 7.774, 7.853], [5.471, 0.444, 15.855], [9.252, 5.541, 12.494], [5.924, 9.937, 6.752], [8.842, 2.826, 7.998], [9.544, 9.419, 9.941], [4.935, 7.755, 5.688], [0.576, 4.932, 6.787], [10.242, 9.147, 5.659], [1.453, 8.407, 9.699], [8.361, 10.488, 9.78], [5.77, 2.644, 9.42], [5.98, 1.523, 8.292], [9.96, 6.977, 10.443], [2.754, 9.248, 10.212], [8.802, 4.31, 10.3], [9.596, 10.132, 14.162], [1.67, 0.915, 8.515], [10.326, 1.927, 6.028], [8.086, 10.448, 8.145], [2.225, 4.619, 10.12], [1.481, 6.325, 11.974], [3.736, 0.956, 17.784], [8.25, 3.392, 19.056], [1.411, 4.671, 23.81], [1.03, 8.132, 17.094], [8.416, 6.116, 22.28], [7.721, 8.187, 14.556], [4.446, 5.752, 16.26], [10.107, 2.356, 19.582], [7.742, 5.013, 15.659], [1.437, 1.471, 20.037], [6.659, 2.281, 21.804], [1.623, 4.748, 17.249], [1.404, 2.228, 23.748], [5.477, 3.525, 16.783], [3.16, 3.524, 23.387], [1.369, 6.426, 20.266], [6.661, 3.53, 23.391], [6.376, 6.017, 18.107], [4.914, 9.922, 23.807], [3.357, 2.026, 19.513], [10.158, 7.523, 21.789], [5.306, 10.108, 17.775], [1.954, 8.77, 18.706], [5.115, 8.471, 16.303], [8.924, 1.396, 13.632], [8.532, 10.394, 18.217], [6.664, 10.25, 21.994], [8.417, 9.928, 23.805], [6.71, 2.28, 19.699], [3.164, 4.994, 21.995], [0.336, 6.482, 17.847], [6.486, 7.352, 19.522], [10.16, 10.25, 21.983], [2.962, 6.127, 18.202], [3.159, 2.273, 21.799], [2.94, 3.618, 18.364], [4.914, 0.865, 22.285], [10.164, 8.777, 23.373], [1.412, 0.862, 22.272], [10.153, 2.277, 21.793], [9.884, 8.914, 18.597], [2.344, 3.395, 15.823], [8.379, 6.532, 20.09], [8.412, 2.235, 23.756], [4.914, 6.113, 22.284], [0.186, 1.658, 12.877], [3.165, 8.776, 23.377], [6.674, 7.529, 21.798], [3.168, 7.522, 21.794], [3.166, 10.246, 21.986], [4.908, 4.674, 23.815], [9.777, 1.441, 17.868], [4.703, 8.6, 19.131], [1.413, 7.48, 23.743], [4.976, 0.935, 20.168], [3.113, 7.498, 19.674], [10.151, 7.266, 19.667], [8.424, 7.485, 23.755], [6.663, 5.001, 22.001], [8.129, 10.091, 16.272], [8.412, 0.869, 22.278], [1.413, 6.108, 22.276], [4.68, 4.958, 18.322], [4.907, 2.231, 23.761], [0.237, 3.846, 18.314], [4.919, 7.481, 23.753], [8.413, 4.679, 23.812], [10.163, 4.995, 21.991], [5.097, 3.444, 19.611], [6.669, 8.778, 23.383], [10.159, 3.525, 23.383], [1.415, 9.922, 23.798], [7.068, 9.021, 18.629], [3.858, 5.043, 12.182], [5.361, 3.793, 14.058], [9.201, 6.38, 14.691], [4.112, 7.39, 15.315], [9.007, 3.621, 16.907], [5.915, 4.801, 15.577], [2.36, 7.494, 15.795], [8.5, 0.984, 20.15], [9.908, 8.128, 15.882], [4.043, 1.991, 15.768], [3.137, 0.838, 14.029], [4.805, 6.202, 20.149], [6.745, 1.042, 18.131], [6.045, 9.594, 14.426], [4.031, 8.808, 13.909], [0.093, 4.861, 15.65], [7.108, 0.599, 13.051], [0.874, 3.136, 14.372], [10.367, 2.593, 11.047], [9.432, 2.44, 15.211]]}, "structure_after_r2SCAN": {"cell_angstrom": [10.5, 10.5, 29.0], "elements": "Si O Si O O O O O O Si O O O O Si Si O Si O Si O O O O Si O Si Si O O Si O O Si Si Si O O O Si O Si O O O Si Si Si Si O O O O O O O O O O O Si Si O O Si O O Si O O O O O O O Hf Hf O O Hf O O O Hf O O Hf O Hf O O Hf O Hf O O Hf Hf O O Hf O O Hf O O O O Hf Hf Hf O O O O O Hf O Hf O O O O O O O O Hf Hf O O O Hf Hf Hf O O O O O O Hf Hf O O O O Yb Ti Yb Ti O O O Yb O O O Yb O O O Yb Yb O", "tags": "000101000011010100011110011110011111011001010010000110010001110111100011112121111121212121212111112212112121222211122122222112111221221212221222111111111111111111111", "positions_angstrom": [[9.522, 5.212, 6.407], [1.116, 10.161, 7.618], [8.882, 2.516, 6.4], [2.495, 9.521, 11.821], [2.77, 6.05, 5.575], [6.643, 5.027, 11.842], [8.828, 3.955, 5.623], [6.67, 3.954, 8.973], [2.35, 8.626, 5.693], [1.227, 9.735, 6.028], [10.353, 7.499, 13.287], [8.471, 3.132, 12.521], [7.623, 1.512, 6.133], [4.101, 8.315, 10.005], [9.323, 7.994, 6.347], [3.48, 4.469, 9.1], [2.025, 3.406, 5.312], [4.542, 7.228, 8.858], [2.175, 1.933, 7.363], [3.496, 10.068, 12.989], [8.769, 1.251, 10.675], [0.664, 1.679, 9.415], [1.416, 3.8, 12.41], [5.944, 7.46, 8.039], [6.15, 8.318, 6.659], [4.779, 10.557, 12.073], [8.97, 8.957, 14.864], [10.375, 8.154, 9.384], [2.827, 0.149, 9.422], [8.635, 5.38, 7.775], [1.447, 2.0, 5.906], [6.9, 10.044, 10.482], [6.081, 2.048, 10.89], [5.32, 5.002, 12.838], [8.173, 4.495, 11.793], [2.315, 4.899, 11.672], [1.71, 0.561, 5.185], [4.249, 3.11, 9.435], [5.422, 6.263, 13.865], [3.375, 7.465, 6.143], [9.518, 6.581, 5.565], [6.215, 0.561, 11.562], [7.717, 8.217, 6.239], [4.456, 5.729, 9.422], [3.365, 7.484, 7.768], [2.111, 4.739, 6.288], [10.463, 6.692, 11.95], [8.258, 4.146, 8.75], [6.875, 0.624, 7.3], [3.033, 4.495, 7.584], [9.944, 7.774, 7.853], [5.484, 0.26, 15.766], [9.293, 5.514, 12.44], [5.924, 9.937, 6.752], [8.842, 2.826, 7.998], [9.522, 9.385, 9.945], [4.935, 7.755, 5.688], [0.576, 4.932, 6.787], [10.242, 9.147, 5.659], [1.451, 8.393, 9.664], [8.353, 10.465, 9.793], [5.776, 2.647, 9.412], [5.98, 1.523, 8.292], [9.967, 6.962, 10.433], [2.733, 9.227, 10.226], [8.852, 4.283, 10.267], [9.544, 9.95, 13.788], [1.67, 0.915, 8.515], [10.326, 1.927, 6.028], [8.086, 10.448, 8.145], [2.193, 4.502, 10.087], [1.548, 6.294, 11.844], [3.732, 0.749, 17.613], [8.32, 3.119, 18.783], [1.476, 4.444, 23.543], [1.111, 8.022, 16.91], [8.481, 5.889, 22.013], [7.836, 7.89, 14.367], [4.502, 5.581, 16.071], [10.174, 2.082, 19.318], [7.862, 4.801, 15.484], [1.499, 1.234, 19.81], [6.724, 2.053, 21.537], [1.659, 4.552, 17.084], [1.47, 2.0, 23.48], [5.554, 3.336, 16.603], [3.225, 3.296, 23.119], [1.427, 6.194, 20.016], [6.726, 3.303, 23.124], [6.422, 5.798, 17.85], [4.979, 9.694, 23.54], [3.41, 1.828, 19.306], [10.223, 7.296, 21.522], [5.328, 9.922, 17.678], [2.024, 8.565, 18.55], [5.208, 8.296, 16.211], [8.958, 1.237, 13.263], [8.574, 10.148, 17.913], [6.729, 10.023, 21.726], [8.482, 9.701, 23.538], [6.792, 2.048, 19.446], [3.229, 4.767, 21.728], [0.413, 6.324, 17.582], [6.552, 7.124, 19.262], [10.226, 10.022, 21.716], [3.028, 5.91, 17.99], [3.224, 2.046, 21.532], [2.993, 3.421, 18.203], [4.979, 0.637, 22.018], [10.229, 8.55, 23.106], [1.477, 0.634, 22.005], [10.218, 2.05, 21.526], [9.935, 8.702, 18.392], [2.455, 3.256, 15.697], [8.44, 6.315, 19.837], [8.477, 2.008, 23.489], [4.979, 5.885, 22.016], [0.266, 1.522, 12.617], [3.231, 8.548, 23.11], [6.739, 7.301, 21.531], [3.233, 7.294, 21.527], [3.231, 10.019, 21.719], [4.973, 4.446, 23.548], [9.882, 1.148, 17.612], [4.785, 8.361, 18.965], [1.479, 7.253, 23.475], [5.053, 0.679, 19.889], [3.176, 7.258, 19.438], [10.211, 7.035, 19.412], [8.489, 7.257, 23.488], [6.728, 4.774, 21.734], [8.136, 9.863, 15.957], [8.477, 0.641, 22.011], [1.478, 5.88, 22.009], [4.727, 4.736, 18.12], [4.972, 2.003, 23.493], [0.284, 3.598, 18.11], [4.984, 7.254, 23.486], [8.478, 4.451, 23.544], [10.228, 4.768, 21.724], [5.176, 3.2, 19.376], [6.734, 8.551, 23.116], [10.225, 3.297, 23.115], [1.48, 9.694, 23.53], [7.13, 8.805, 18.396], [3.883, 4.954, 12.095], [5.475, 3.733, 13.878], [9.356, 6.166, 14.656], [4.199, 7.254, 15.171], [9.096, 3.332, 16.629], [6.012, 4.659, 15.439], [2.442, 7.389, 15.625], [8.562, 0.741, 19.888], [10.016, 8.064, 15.718], [4.089, 1.817, 15.71], [3.063, 0.757, 14.016], [4.882, 5.96, 19.904], [6.835, 0.818, 17.887], [6.206, 9.408, 14.406], [4.163, 8.786, 13.817], [0.163, 4.56, 15.515], [7.031, 0.486, 12.982], [0.991, 2.792, 14.237], [10.42, 2.647, 10.953], [9.503, 2.128, 14.94]]}, "run_times": ["melt and quench of 2 cells with the learned potential PET-MAD, 64 runs (165 atoms): 2,220 to 6,643 s each on 4 vCPUs (AMD EPYC, Intel Xeon).", "r²SCAN relaxation in VASP, 127 runs (165 atoms): 1,233 to 15,288 s each on 16 vCPUs (AMD EPYC, Intel Xeon).", "HSE06 single point in VASP, 4 runs (165 atoms): 1,239 to 1,842 s each on 16 vCPUs (AMD EPYC, Intel Xeon)."]}